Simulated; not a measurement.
{"formula": "Tl2HfI5Cl", "space_group": "I4mm", "property": "spin–orbit splittings at the band edges", "method": {"name": "r²SCAN with spin–orbit coupling", "program": "dft", "known_error": "In our tests on 11 semiconductors with no atom heavier than tellurium, r²SCAN's split-off energies were typically 5% under the measured ones (in Carrier and Wei, arXiv:cond-mat/0403409), while its gaps are usually too narrow, and its spin splittings have had only one test against measurement (Sakano et al., arXiv:1205.3005)."}, "notes": ["The bands, and so the gap, were made self-consistent with spin–orbit coupling, with no atom moved.", "The remaining notes are on the crystal's structure and ground state.", "The gap of a halide in r²SCAN+rVV10 is typically 25 to 35% too narrow, by our tests.", "With spin–orbit coupling a gap in r²SCAN+rVV10 is usually too narrow, so it needn't be nearer the real one than the gap without."], "caution": "The crystal's structure or ground state is in some doubt; see the notes after the results.", "values": {"r²SCAN_gap_without_the_coupling_eV": 1.94, "r²SCAN_gap_with_the_coupling_eV": 1.75, "valence_top_at": "Γ", "conduction_bottom_at": "Γ", "valence_spin_splitting_meV": 0, "valence_spin_splitting_coefficient_α_eV_Å": 0.08, "conduction_spin_splitting_meV": 0, "conduction_spin_splitting_coefficient_α_eV_Å": "under 0.05"}, "structure": {"cell": {"a": 8.081, "c": 10.453}, "sites": [["Tl", "4b", 0, 0.5, 0], ["Hf", "2a", 0, 0, 0.2332], ["I", "2a", 0, 0, 0.9651], ["I", "8c", 0.2488, 0.2488, 0.2227], ["Cl", "2a", 0, 0, 0.4619]], "relaxed_in": "r²SCAN+rVV10", "starting_structure": "a calculated one from the Alexandria database"}, "ground_state": {"method": "r²SCAN+rVV10", "program": "dft", "energy_above_hull_meV_per_atom": 46, "magnetic_order": "none"}, "notes_on_the_results": {"notes": ["Without the coupling, neither edge is a threefold level that lies clear of the other bands, so no split-off energy is given.", "Spins at the valence edge: the band's two branches lie within 1 meV of each other. Near Γ they part by 2αk, with a linear coefficient α of 0.08 eV Å across [0 0 1] and next to nothing along it. The two branches carry next to no spin.", "Spins at the conduction edge: the band's two branches lie within 1 meV of each other. Near Γ they have no splitting that is linear in k, or one with a coefficient under 0.05 eV Å. The fit gives about 0.034, which is too small to be resolved here.", "The remaining notes are on the crystal's structure and ground state.", "The crystal's relaxation moved far from the starting structure.", "The crystal's strongest bonds, judged by their lengths, formed layers before its relaxation, and now form a three-dimensional network."]}, "run_times": {"this_property": ["r²SCAN single point, 2 runs (9 atoms): 9 s (3×3×3 k-mesh) and 19 s (5×5×5 k-mesh) on 4 vCPUs (Intel Xeon).", "r²SCAN single point with band energies, 4 runs (9 atoms, 3×3×3 k-mesh): from 9 s (bands at 5 k-points) to 22 s (bands at 30 k-points) on 4 vCPUs (Intel Xeon), summing to 57 s.", "r²SCAN+SOC single point with band energies (9 atoms, 3×3×3 k-mesh, with a search for the band edges over many further k-points): 80 s on 16 vCPUs (Intel Xeon).", "Together these used 27 vCPU-minutes."]}}